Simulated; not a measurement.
{"series": "Scattering at NiAl(110), with one point defect in a cell", "what_changes": "the defect", "about": "These values are gathered from the members' own records, and the series may have further members that aren't given here. A pair of members is compared in the methods that have both. The methods disagree on it if two put it in opposite orders, each by more than any stated margin, and it's otherwise too close to tell if one is within that margin. Signs are counted likewise. A percentage is null where the mean size is within the margin. Agreement between methods doesn't show that they're right.", "quantities": [{"quantity": "drift_lost", "methods_and_checks": ["Plane-wave PAW DFT in the DFT code gave the probabilities with which the face reflects each Bloch state at the Fermi level of a half-infinite crystal into each other one. Boltzmann's equation then gave what that costs a current along the face, with the crystal's own band velocities and one mean free path for all states. Nothing is fitted. Structures were relaxed in r²SCAN (with rVV10 under a sheet), in cells about 1 nm wide, but for steps and ordered layers. A learned potential first relaxed any defects and roughness, and annealed or melted any cover that was laid at random, which may have ordered. All methods share those structures. Faces and their endings were chosen by their geometry, and not by their energies. drift_lost is 0 for a face that keeps every electron's velocity along it, and 1 for a diffuse one, and it passes 1 where electrons are turned back. One minus it is the specularity that gives a thick film the same resistivity under Fuchs' boundary condition on this crystal's own Fermi surface. That isn't the one that the free-electron formula would fit, nor the share that keeps its wavevector. The added resistivity times the thickness is for one such face on a film that is much thicker than the mean free path, and doesn't depend on that path. Both are means over the current's directions in the face, unless one is named. A point defect's cross-section is the rise in drift_lost over the flat bare face's, times the area for each defect. The atoms are frozen. Left out are roughness on scales beyond the cell, any conduction by surface states or by a covering layer itself, collisions while an electron lingers at the face, and a thin film's own quantised bands. This method missed its lab check. The main method differed from 14 measured rises in resistivity of thin single-crystal films, of 6 elemental metals, by a factor of 1.8 on average (all too low), with a guessed roughness or cover and the other face diffuse. In the one magnet it was over fourfold too low. It differed from 12 measured effects of covering or roughening a face by a factor of 2.0 on average, and on differences between one metal's covers did hardly better than predicting none. Nearly all of those measurements are from one laboratory. No compound has a firm check. Earlier calculations of scattering at faces missed too. For adsorbates in eight small cells, a cutoff of 570 eV, a thicker slab and a denser self-consistent mesh each moved drift_lost by at most 1.5%, four times the summed k-points by at most 3% (but one bare face's by 7%), and a deeper and finer relaxation by at most 6%. Cells 1.5 times as wide moved it by at most 3% for four rough faces and by +13% for an oxidised one, and raised four lone adsorbates' cross-sections by 0 to 23%. A smearing of 0.2 eV can itself change a face's reflections. Quantum wave packets, in tight-binding models fitted to DFT, were run on wide unrelaxed films 4 to 10 nm thick, with a lifetime of 15 fs. Their rise over the bulk's resistivity was the following multiple of this model's for the same finite film: 1.07 to 1.4 for rough Cu(111) and Cu(100), 1.4 to 1.6 for rough Rh(111), 1.6 to 2.4 for rough Mo(100), 0.8 to 0.9 for flat Cu(111), 1.2 to 1.3 for flat Rh(111), and 1.6 to 1.9 for flat Mo(100). On flat Cu(100) they gave a rise of 2 to 4%, where this model gives under 0.5%."], "members": [{"member": "flat and bare", "r²SCAN": 0.204, "PBEsol": 0.192, "LAK": 0.226}, {"member": "one adsorbed Al in the cell", "note": "It has one in each 93 Å².", "r²SCAN": 0.446, "PBEsol": 0.425, "LAK": 0.464}, {"member": "one adsorbed C in the cell", "note": "It has one in each 93 Å².", "r²SCAN": 0.621, "PBEsol": 0.612, "LAK": 0.624}, {"member": "one adsorbed Cl in the cell", "note": "It has one in each 93 Å².", "r²SCAN": 0.421, "PBEsol": 0.406, "LAK": 0.44}, {"member": "one adsorbed Co in the cell"}, {"member": "one adsorbed F in the cell", "note": "It has one in each 93 Å².", "r²SCAN": 0.259, "PBEsol": 0.247, "LAK": 0.282}, {"member": "one adsorbed H in the cell", "note": "It has one in each 93 Å².", "r²SCAN": 0.312, "PBEsol": 0.295, "LAK": 0.333}, {"member": "one adsorbed N in the cell", "note": "It has one in each 93 Å².", "r²SCAN": 0.557, "PBEsol": 0.557, "LAK": 0.555}, {"member": "one adsorbed Ni in the cell", "note": "It has one in each 93 Å².", "r²SCAN": 0.383, "PBEsol": 0.353, "LAK": 0.4}, {"member": "one adsorbed O in the cell", "note": "It has one in each 93 Å².", "r²SCAN": 0.504, "PBEsol": 0.495, "LAK": 0.517}, {"member": "one adsorbed Ru in the cell", "note": "It has one in each 93 Å². Its own record has a doubt.", "r²SCAN": 0.658, "PBEsol": 0.651, "LAK": 0.665}, {"member": "one adsorbed S in the cell", "note": "It has one in each 93 Å².", "r²SCAN": 0.537, "PBEsol": 0.53, "LAK": 0.539}, {"member": "one adsorbed Si in the cell", "note": "It has one in each 93 Å².", "r²SCAN": 0.554, "PBEsol": 0.535, "LAK": 0.574}, {"member": "one adsorbed Ta in the cell", "note": "It has one in each 93 Å².", "r²SCAN": 0.633, "PBEsol": 0.644, "LAK": 0.627}, {"member": "one adsorbed Ti in the cell", "note": "It has one in each 93 Å².", "r²SCAN": 0.552, "PBEsol": 0.555, "LAK": 0.549}, {"member": "one of its outermost Al atoms missing from the cell", "note": "It has one in each 93 Å².", "r²SCAN": 0.498, "PBEsol": 0.483, "LAK": 0.508}, {"member": "one of its outermost Ni atoms missing from the cell", "note": "It has one in each 93 Å².", "r²SCAN": 0.385, "PBEsol": 0.365, "LAK": 0.403}]}]}